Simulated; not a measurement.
{"formula": "WMoSe4", "space_group": "P-6m2", "property": "point defect", "of": {"defect": "F on Se's site", "site": ["Se", "2i", "2/3", "1/3", 0.3737]}, "method": {"name": "r²SCAN+rVV10 supercell at one k-point, searched from several starting structures in PBEsol, corrected for its size, and set against HSE06's band edges", "program": "VASP 6.6.1, with our DFT code for the band edges and the permittivity, and pydefect 0.10.1 for the correction", "known_error": "Twenty donors' levels were 0.15 eV from measured ones on average, but the seven deeper than 0.1 eV were 0.4 off and the worst 1.4; formation energies were 0.5 eV off for Schottky and Frenkel pairs, nearly all in halides, and a like calculation of neutral oxygen vacancies was 0.8 eV off."}, "notes": ["F₂ is taken as no richer than at 1000 K and 1 bar, and all else is at 0 K."], "caution": "Some of these results are doubtful; see the notes after them.", "values": {"host_band_gap_eV": 1.42, "stable_charges": [1, 0, -1], "transition_levels": [{"charges": "+1/0", "above_valence_band_eV": 0.53, "below_conduction_band_eV": 0.89}, {"charges": "0/-1", "above_valence_band_eV": 1.35, "below_conduction_band_eV": 0.07}], "formation_energy_with_fermi_level_at_valence_band_top_eV": {"+1": 1.13, "0": 1.66, "-1": 3.01}, "formation_energy_with_fermi_level_in_mid_gap_eV": 1.66, "growth_for_these_energies": {"favours_the_defect": "most", "chemical_potentials_from_elements_at_0_K_eV": {"F": -3.39, "Se": -0.93}, "in_equilibrium_with": ["elemental W", "solid MoSe₂ from the Materials Project", "solid WF₆ from the Materials Project"]}, "unpaired_electrons": {"+1": 0, "0": 1, "-1": 0}, "capture_of_a_carrier": {"charge_before": 1, "captures": "electron", "zero_phonon_line_eV": 0.89, "relaxation_energy_eV": 0.29, "mean_phonon_energy_meV": 24, "huang_rhys_factor": 12.4, "classical_barrier_to_nonradiative_capture_eV": 0.3, "emission_peak_if_radiative_eV": 0.6, "emission_width_at_300_K_eV": 0.3}}, "structure": {"cell": {"a": 3.305, "c": 13.125}, "sites": [["W", "1a", 0, 0, 0], ["Mo", "1d", "1/3", "2/3", 0.5], ["Se", "2h", "1/3", "2/3", 0.1267], ["Se", "2i", "2/3", "1/3", 0.3737]], "relaxed_in": "r²SCAN+rVV10", "starting_structure": "a calculated one from the Open Quantum Materials Database"}, "ground_state": {"method": "r²SCAN+rVV10", "program": "our DFT code", "energy_above_hull_meV_per_atom": 3, "magnetic_order": "none"}, "notes_on_the_results": {"notes": ["Charges from +1 to −1 were calculated, in a supercell of 54 atoms whose images lie 9.9 Å apart. There, at one mean-value k-point, away from Γ, VASP relaxed ten defect structures with PBEsol, and then, with r²SCAN+rVV10, the best at each charge that the defect held. A relaxation stops, often at its first step in the second functional, once it is predicted to gain under 4 meV more in the first or 8 meV in the second, and that gain is counted. One that runs out of steps may have up to 50 meV left. The size correction (after Kumagai and Oba) uses a static permittivity of 6.6 to 15.5 by axis. Of two sites it is on the one that is lowest at a charge of +1, by 0.04 eV in PBEsol. Its other charges were started only there, and on another site its levels may differ.", "Aligned by the mean electrostatic potential, HSE06's valence-band top lies 0.20 eV below r²SCAN+rVV10's, and its conduction-band bottom 0.19 eV above r²SCAN+rVV10's, whose gap is 1.03 eV with the supercell's settings. These values leave out spin–orbit coupling, which narrows the ground state's gap by 0.07 eV. Unless it is said below, a deep level stays put while those edges move, so its depth changes by that edge's shift.", "At a charge of +1, it has 3 Mo at 2.22 Å, where Se had 3 Mo at 2.53 Å, and lies 0.5 Å off the site. At a charge of 0, with one unpaired electron and 77% of the atoms' spin on one Mo, it has 2 Mo at 2.16 Å, where Se had 3 Mo at 2.53 Å (of which 1 Mo is now 2.73 Å away), and lies 0.4 Å off the site. At a charge of −1, it has 2 Mo at 2.16 Å, where Se had 3 Mo at 2.53 Å (of which 1 Mo is now 2.98 Å away), and lies 0.5 Å off the site.", "These energies put the crystal 3 meV per atom above its competing phases of other formulas, which is within the functional's error, so it is taken as level with them, which narrows the chemical potentials' range or fixes them.", "At a charge of +1 the defect can capture an electron from the conduction-band bottom, which frees 0.89 eV. The atoms then move, by 3.5 amu^½ Å in mass-weighted distance, and give 0.29 eV to phonons, so the emission peaks at 0.60 eV. By the forces that set off that motion, the phonons' mean energy is 24 meV, and so the Huang–Rhys factor is 12. That makes the band 0.20 eV wide at half its height in the cold, and 0.30 eV at 300 K. The two states' parabolas cross 0.30 eV up, which is the classical barrier to capture without light. Any error in HSE06's gap passes into these energies. Stiff modes rule the phonons' mean energy, so the Huang–Rhys factor is a lower bound. In our tests in GaN, this method's emission peaks were 0.15 to 0.9 eV too low.", "The level (0/−1) lies inside r²SCAN's own conduction band, and would leave the gap if it moved with that edge to HSE06's. The level (0/−1) lies so near the conduction-band bottom that the charge −1 may not be stable. Only the nearest neighbours are listed, so longer bonds may be left out.", "The remaining notes are on the crystal's structure and ground state.", "The crystal's relaxation began in space group Amm2 with 6 atoms in the primitive cell, and ended within 0.03 Å of the higher symmetry of space group P-6m2.", "At its size, the gap in r²SCAN+rVV10 is typically 20 to 40% too narrow, by our tests, and can be under half the real one."]}, "run_times": {"this_property": ["Our DFT code, r²SCAN single point, 2 runs (6 atoms): 6 s (96 k-points) and 13 s (363 k-points) on 4 vCPUs (AMD EPYC).", "Our DFT code, r²SCAN single point with band energies, 4 runs (6 atoms): from 12 s (96 k-points, bands at 131 k-points) to 16 s (96 k-points, bands at 56 k-points) on 4 vCPUs (AMD EPYC), summing to 55 s.", "Our DFT code, HSE06 single point with band energies (6 atoms, 128 k-points, bands at 4 k-points): 72 s on 16 vCPUs (AMD EPYC).", "Our DFT code, r²SCAN DFPT Γ-point phonons, permittivity and Born charges with their ground state (6 atoms, 200 k-points, further k-points of its own for the field's response): 44 s on 16 vCPUs (AMD EPYC).", "pydefect, finite-size charge corrections, 10 runs: 2 to 3 s each on 4 vCPUs (Intel Xeon), summing to 21 s.", "Its runs, timed or not, include those on the perfect crystal, and any on an element, but not those behind its hull of competing phases."]}}